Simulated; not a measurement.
{"formula": "Sb2Te2Se", "space_group": "R-3m", "property": "point defect", "of": {"defect": "interstitial Te"}, "method": {"name": "r²SCAN+rVV10 supercell at one k-point, searched from several starting structures in PBEsol, corrected for its size, and set against HSE06's band edges", "program": "VASP 6.6.1, with our DFT code for the band edges and the permittivity, and pydefect 0.10.1 for the correction", "known_error": "This sort of defect wasn't checked systematically, but donors' levels deeper than 0.1 eV were 0.4 eV from measured ones on average, and anion vacancies' 0.6 eV; formation energies were 0.5 eV off for Schottky and Frenkel pairs, nearly all in halides, and a like calculation of neutral oxygen vacancies was 0.8 eV off."}, "notes": ["The remaining notes are on the crystal's structure and ground state.", "The ground state's two gaps alone don't show whether spin–orbit coupling has inverted the bands.", "Without spin–orbit coupling, a narrow gap in r²SCAN+rVV10 of a compound of Sb, Te, Hg or Tl can be too wide as well as too narrow.", "With spin–orbit coupling a gap in r²SCAN+rVV10 is usually too narrow, unless the bands are inverted, so it needn't be nearer the real one than the gap without."], "caution": "Some of these results are doubtful; see the notes after them.", "values": {"host_band_gap_eV": 0.35, "stable_charges": [0], "transition_levels": [], "formation_energy_with_fermi_level_at_valence_band_top_eV": {"+2": 2.33, "+1": 2.21, "0": 2.15, "-1": 2.77, "-2": 3.05}, "formation_energy_with_fermi_level_in_mid_gap_eV": 2.15, "growth_for_these_energies": {"favours_the_defect": "most", "chemical_potentials_from_elements_at_0_K_eV": {"Te": 0.0}, "in_equilibrium_with": ["elemental Te"]}, "opposite_growth": {"chemical_potentials_from_elements_at_0_K_eV": {"Te": -0.25}, "in_equilibrium_with": ["elemental Sb", "solid Sb₂Se₃ from the Materials Project"], "adds_to_formation_energy_eV": 0.25}}, "structure": {"cell": {"a": 4.199, "c": 30.499}, "sites": [["Sb", "6c", 0, 0, 0.3919], ["Te", "6c", 0, 0, 0.218], ["Se", "3a", 0, 0, 0]], "relaxed_in": "r²SCAN+rVV10", "starting_structure": "a measured one from the Crystallography Open Database"}, "ground_state": {"method": "r²SCAN+rVV10", "program": "our DFT code", "energy_above_hull_meV_per_atom": 0, "magnetic_order": "none"}, "notes_on_the_results": {"notes": ["Charges from +2 to −2 were calculated, in a supercell of 50 atoms whose images lie 11.1 Å apart. There, at one mean-value k-point, away from Γ, VASP relaxed 24 defect structures with PBEsol, and then, with r²SCAN+rVV10, the best at each charge that the defect held. A relaxation stops, often at its first step in the second functional, once it is predicted to gain under 4 meV more in the first or 8 meV in the second, and that gain is counted. One that runs out of steps may have up to 50 meV left. The size correction (after Kumagai and Oba) uses a static permittivity of 20 to 151 by axis, from our DFT code's perturbation theory with r²SCAN. That functional gives this crystal a direct gap of only 0.21 eV, so the permittivity is a rough one, from a coarse k-mesh that avoids the points of high symmetry.", "Aligned by the mean electrostatic potential, HSE06's valence-band top lies 0.12 eV below r²SCAN+rVV10's, and its conduction-band bottom 0.06 eV above r²SCAN+rVV10's, whose gap is 0.16 eV with the supercell's settings. These values leave out spin–orbit coupling, which narrows the ground state's gap by 0.11 eV. Unless it is said below, a deep level stays put while those edges move, so its depth changes by that edge's shift.", "The defect is neutral at every Fermi level, with no level in the gap. No positive state was found to be stable in the gap (though the crossing (+1/0) lies only 0.06 eV inside the valence band). No negative state was found to be stable in the gap (though the crossing (0/−2) lies only 0.11 eV inside the conduction band).", "At a charge of 0, it has 3 Te at 2.73 to 3.27 Å and 1 Sb at 2.84 Å, and one Te atom has moved 1.4 Å away from it.", "At a charge of +2 it or the atoms near it can rearrange, but the best such structure that was found misses being stable by 0.18 eV where it comes nearest: it has 3 Te at 2.70 to 3.18 Å and 1 Sb at 2.96 Å, and one Te atom has moved 1.1 Å away from it.", "Not every starting structure settled in the search for a distortion that traps a hole at a charge of −2, so a lower state at a charge of −1 may have been missed.", "At a charge of +1 and −1, where it isn't stable, the last carriers may be the band's own, which only so small a cell holds near the defect. Only its likeliest places were calculated, so a lower one may have been missed. Only the nearest neighbours are listed, so longer bonds may be left out.", "The remaining notes are on the crystal's structure and ground state.", "Learned potentials relaxed some other structures of this formula and put them higher, and DFT didn't calculate them, so one may still be lower."]}, "run_times": {"this_property": ["Our DFT code, r²SCAN single point, 2 runs (5 atoms): 6 s (100 k-points) and 8 s (338 k-points) on 4 vCPUs (AMD EPYC).", "Our DFT code, r²SCAN single point with band energies, 4 runs (5 atoms): from 3 s (121 k-points, bands at 4 k-points) to 10 s (169 k-points, bands at 88 k-points) on 4 vCPUs (AMD EPYC), summing to 22 s.", "Our DFT code, HSE06 single point with band energies, 4 runs (5 atoms, 100 k-points): from 37 s (bands at 3 k-points) to 56 s (bands at 4 k-points) on 16 vCPUs (AMD EPYC), summing to 3.1 min.", "Our DFT code, r²SCAN DFPT permittivity and Born charges with their ground state (5 atoms, 64 k-points): 3.5 min on 4 vCPUs (AMD EPYC).", "Our DFT code, r²SCAN DFPT Γ-point phonons with their ground state (5 atoms, 64 k-points): 4.2 min on 4 vCPUs (AMD EPYC).", "pydefect, finite-size charge corrections, 19 runs: 2 to 3 s each on 4 vCPUs (AMD EPYC), summing to 42 s.", "Its runs, timed or not, include those on the perfect crystal, and any on an element, but not those behind its hull of competing phases."]}}